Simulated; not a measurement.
{"formula": "K2Hg3Ge2S8", "space_group": "Aea2", "property": "Bader charges", "method": {"name": "r²SCAN+rVV10, with Bader's analysis of the density", "program": "our DFT code", "known_error": "In our tests on over 100 crystals, our DFT code's and VASP's mean charges of an element differed by 0.01 e in the median, and by about 0.3 e at most, in perchlorates, where our DFT code's match a calculation with all the electrons."}, "notes": ["Sites are numbered by element in the order of the structure's list, and are given only where an element's atoms differ by 0.05 e or more.", "A Bader charge is not an oxidation state: in a salt it's usually smaller, and in an alloy it also counts how the atoms share the space.", "Our own script averages the atoms' charges, and gives any maximum of the density on a bond between two like atoms of a non-metal or metalloid to those atoms.", "The values leave out spin–orbit coupling.", "The remaining notes are on the crystal's structure and ground state.", "The gap in r²SCAN+rVV10 is typically 20 to 30% too narrow, by our tests."], "structure": {"cell": {"a": 19.219, "b": 9.723, "c": 8.176}, "sites": [["K", "8b", 0.1185, 0.207, 0], ["Hg", "4a", 0, 0, 0.3578], ["Hg", "8b", 0.2447, 0.4598, 0.1827], ["Ge", "8b", 0.1327, 0.2148, 0.5027], ["S", "8b", 0.0346, 0.233, 0.3553], ["S", "8b", 0.123, 0.0233, 0.6519], ["S", "8b", 0.1321, 0.4055, 0.6549], ["S", "8b", 0.2266, 0.211, 0.3545]], "relaxed_in": "r²SCAN+rVV10", "starting_structure": "a measured one from the Crystallography Open Database"}, "values": {"mean_charges_e": {"K": 0.84, "Hg": 0.57, "Ge": 1.43, "S": -0.78}, "charges_of_unlike_sites_e": {"S1": -0.72, "S2": -0.75, "S3": -0.78, "S4": -0.89}, "mean_basin_volumes_Å3": {"K": 20.5, "Hg": 24.6, "Ge": 12.6, "S": 29.8}}, "ground_state": {"method": "r²SCAN+rVV10", "program": "our DFT code", "energy_above_hull_meV_per_atom": 0, "magnetic_order": "none"}, "run_times": {"this_property": ["Our DFT code, r²SCAN+rVV10 single point with Bader charges (30 atoms, 50 k-points): 38 s on 16 vCPUs (AMD EPYC)."]}}